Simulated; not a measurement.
{"formula": "Mg3RhGa", "space_group": "Pmmn", "property": "plasma frequency and Fermi velocity", "method": {"name": "r²SCAN", "program": "The DFT code and BoltzTraP2 26.3.1", "known_error": "In our tests on 28 metals, its plasma frequencies missed the measured ones by 13% in the median and were mostly too high, most of all in the magnets Fe and FeSn, at 1.7 and 2.6 times the measured."}, "notes": ["BoltzTraP2 interpolated the bands from 1287 irreducible k-points. The sums over the Fermi surface are at 300 K, without spin–orbit coupling. The plasma frequency is Drude's, unscreened. All electrons are taken to have one mean free path λ, which isn't calculated. Correlations that make electrons heavier are left out."], "structure": {"origin_choice": 2, "cell": {"a": 4.438, "b": 7.792, "c": 5.293}, "sites": [["Mg", "2a", 0.25, 0.25, 0.2442], ["Mg", "4e", 0.25, 0.0566, 0.7185], ["Rh", "2b", 0.25, 0.75, 0.5002], ["Ga", "2b", 0.25, 0.75, 0.0338]], "relaxed_in": "r²SCAN", "starting_structure": "a calculated one from the Alexandria database"}, "values": {"plasma_frequency_eV": 5.5, "rms_fermi_velocity_1e5_m_per_s": 6.62, "resistivity_times_mean_free_path_1e-16_ohm_m2": 11.6, "lowest_plasma_frequency_eV": 5.09, "highest_plasma_frequency_eV": 6.04, "resistivity_times_mean_free_path_along_best_axis_1e-16_ohm_m2": 10.1, "resistivity_times_mean_free_path_along_worst_axis_1e-16_ohm_m2": 13.9}, "ground_state": {"method": "r²SCAN", "program": "dft", "energy_above_hull_meV_per_atom": 84, "magnetic_order": "none"}, "notes_on_the_results": {"notes": ["The plasma frequency is 6.04 eV along a, 5.32 along c and 5.09 along b, with a root mean square of 5.50. On their own k-mesh, these sums have 0.48 states per eV and atom at the Fermi level.", "The resistivity times λ is 10.1 × 10⁻¹⁶ Ω m² along a, 11.4 along c and 13.9 along b, with a harmonic mean of 11.6.", "The remaining notes are on the crystal's structure and ground state.", "The crystal lies 84 meV per atom above another structure of this formula, one built by analogy with a form of Mg₃RhSn, in space group Cmcm."]}, "run_times": {"this_property": ["r²SCAN single point with band energies, 7 runs (10 atoms, 240 k-points): from 8 s (bands at 195 k-points) to 29 s (bands at 1,287 k-points) on 16 vCPUs (Intel Xeon), summing to 1.9 min.", "BoltzTraP2, band interpolation and Boltzmann transport, 4 runs (10 atoms, 7 bands): from 6 s (84 irreducible k-points) to 11 s (1,287 irreducible k-points) on 4 vCPUs (AMD EPYC), summing to 29 s.", "Together these used 33 vCPU-minutes."]}}